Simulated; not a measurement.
{"formula": "SbN2F5", "space_group": "Immm", "property": "relaxed structure and formation energy", "method": {"name": "r²SCAN+rVV10", "program": "dft", "known_error": "On crystals of molecules or chains in our tests, it missed measured formation enthalpies by 0.07 eV per atom and volumes by 3% on average; but in 131 F-rich crystals, r²SCAN+rVV10, mostly without a U, made every volume smaller than the measured one, by 6% on average. Its competing phases and elements may have used any of our builds. Put on one zero, their energies agreed within 0.13 meV per atom in nine of ten, but about one magnetic run in fifty ended in another state."}, "notes": ["A learned potential took the relaxation's first steps, and DFT finished it. No distortion of lower symmetry was looked for, except any that an order of spins or orbitals brings, so the crystal may be unstable against one.", "The values with spin–orbit coupling rest on a further run, with no atom moved. All the others leave it out.", "The hull is built from a list of measured and predicted phases of these elements, in the same method. Most of those were relaxed by a learned potential and then loosely by DFT, which in a few left the potential's cell as it was.", "A label such as F1 counts that element's sites, in the structure's order.", "The formation energy is relative to rhombohedral Sb, N₂ molecules and F₂ molecules.", "The gap of a halide in r²SCAN+rVV10 is typically 25 to 35% too narrow, by our tests."], "caution": "Some of these results are doubtful; see the notes after them.", "structure": {"cell": {"a": 4.052, "b": 7.412, "c": 8.667}, "sites": [["Sb", "2a", 0, 0, 0], ["N", "4h", 0, 0.0738, 0.5], ["F", "2b", 0, 0.5, 0.5], ["F", "8l", 0, 0.1759, 0.1521]], "relaxed_in": "r²SCAN+rVV10", "before_relaxation": {"source": "a calculated one from the Alexandria database", "space_group": "C2/m", "cell": {"a": 9.061, "b": 9.183, "c": 4.108, "beta": 115.68}, "sites": [["Sb", "2a", 0, 0, 0], ["N", "4i", 0.4323, 0, 0.92], ["F", "2c", 0, 0, 0.5], ["F", "8j", 0.1624, 0.1455, 0.1553]]}}, "values": {"formation_energy_eV_per_atom": -1.819, "energy_above_hull_meV_per_atom": 21, "cohesive_energy_eV_per_atom": 3.92, "band_gap_eV": 5.16, "gap_is_direct": false, "least_direct_gap_eV": 5.21, "density_g_per_cm3": 3.12, "volume_Å3_per_atom": 16.27, "magnetic_order": "none", "formation_energy_with_spin_orbit_eV_per_atom": -1.813, "band_gap_with_spin_orbit_eV": 5.16, "least_direct_gap_with_spin_orbit_eV": 5.22, "dimensions_of_bonding": 1, "is_polar": false, "nearest_neighbours_Å": {"N–N": 1.09, "Sb–F": 1.85}, "neighbours": {"Sb": "6 F (4 at 1.85 and 2 at 2.03 Å) [SbF₆ octahedron]", "N": "1 N at 1.09 Å", "F1": "2 Sb at 2.03 Å (180° apart)", "F2": "1 Sb at 1.85 Å"}, "lowest_mixture_of_other_formulas": [{"formula": "SbF5", "space_group": "I4/m", "share_of_atoms": 0.75, "formation_energy_eV_per_atom": -2.438, "structure_is_by_analogy": true}, {"formula": "N2", "space_group": "P4_2/mnm", "share_of_atoms": 0.25, "formation_energy_eV_per_atom": -0.047, "structure_is_from": "the Materials Project"}], "energy_above_that_mixture_meV_per_atom": 21}, "notes_on_the_results": {"notes": ["The crystal's relaxation began in space group C2/m with 8 atoms in the primitive cell, and ended within 0.03 Å of the higher symmetry of space group Immm.", "Through its 6 F, Sb shares corners with 2 Sb (Sb–F–Sb 180°). That count leaves out N.", "The strongest bonds, judged by their lengths, form chains and separate N₂ groups, and the shortest contact between those is F–F at 2.86 Å. That joins two of one kind of part, and not parts of different kinds.", "Learned potentials relaxed some other structures of this formula and put them higher, and DFT didn't calculate them, so one may still be lower.", "No moments survive from a start with parallel spins.", "The band gap is indirect, from the zone-boundary point k = (0, 0.5, 0.5) to Γ. The least direct gap lies at Γ. Here k is in the reciprocal axes of the conventional cell."]}, "run_times": {"relaxation_and_ground_state": ["The learned potential PET-MAD, first guess at the structure, which DFT may not use (8 atoms): 11 s on 4 vCPUs (Intel Xeon).", "r²SCAN+rVV10 single point, 2 runs (8 atoms): 6 s (45 k-points) and 8 s (75 k-points, spin-polarised) on 4 vCPUs (AMD EPYC).", "r²SCAN+rVV10 relaxation, 2 runs (8 atoms): 7 s (81 k-points, 2 steps) and 13 s (75 k-points, 9 steps) on 4 vCPUs (AMD EPYC).", "r²SCAN+rVV10 relaxation (8 atoms, 375 k-points, 2 steps): 8 s on 16 vCPUs (AMD EPYC).", "r²SCAN+rVV10 single point with band energies, 2 runs (8 atoms, 81 k-points): 8 s (bands at 26 k-points) and 12 s (bands at 102 k-points) on 4 vCPUs (AMD EPYC).", "r²SCAN+rVV10+SOC single point with band energies (8 atoms, 45 k-points, bands at 11 k-points): 11 s on 4 vCPUs (AMD EPYC).", "Together these used 7.2 vCPU-minutes."]}}